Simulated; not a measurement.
{"formula": "BaFeF6", "space_group": "I4/mmm", "property": "magnetocrystalline anisotropy and orbital moments", "method": {"name": "r²SCAN with spin–orbit coupling, in the projected form, by second variation", "program": "dft", "known_error": "Our tests hardly cover such a crystal, and so don't give its error. r²SCAN has no unique form for spins that can tilt. On 60 random magnets with small cells, in the DFT code but with older PAW data and coarser k-meshes, the spin–orbit part in its multicollinear form, which we trust less, differed from the projected form's by a median of 21%, and had the other sign for 6. In the projected form, second variation came within 10% of self-consistent runs for 56 of the 58 of those that had both."}, "notes": ["These values belong to the calculated collinear order, which may well not be the real one, and another order would have others.", "None of the insulators with first-row d³ or high-spin d⁵ ions that we set against measurement had a measured anisotropy over 0.3 meV per magnetic atom. Where the calculated one was larger, PBE and r²SCAN have differed by as much as a factor of two or three.", "An element's sites are numbered as they come in the structure.", "The remaining notes are on the crystal's structure and ground state.", "In our tests on five chlorides and bromides, the gap in r²SCAN with a U was up to 1.5 eV too narrow. We have tested no fluoride, whose gap may be several eV too narrow.", "r²SCAN+U can choose the wrong magnetic order, or give one to a crystal that really has none.", "With a U, an order of the d orbitals can distort a crystal far more than it really does."], "caution": "Some of these results are doubtful; see the notes after them.", "structure": {"cell": {"a": 6.256, "c": 8.836}, "sites": [["Ba", "2a", 0, 0, 0], ["Fe", "2b", 0, 0, 0.5], ["F", "4e", 0, 0, 0.3002], ["F", "8h", 0.288, 0.288, 0]], "relaxed_in": "r²SCAN+U (U = 2.5 eV on Fe)", "starting_structure": "a calculated one from the Alexandria database"}, "values": {"anisotropy_constant_MJ_per_m3": -1.0, "anisotropy_energy_meV_per_magnetic_atom": -1.1, "easy_plane_at_right_angles_to": "c", "direction_is_clear_of_the_known_error": null, "field_that_turns_it_out_of_the_plane_T": 9.3, "spin_magnetisation_T": 0.27, "orbital_moments_μB": {"spins along c": {"Fe": 0.016, "F1": 0.0}, "spins along a": {"Fe": -0.004, "F1": 0.003}}}, "ground_state": {"method": "r²SCAN+U", "program": "dft", "energy_above_hull_meV_per_atom": 95, "magnetic_order": "ferromagnetic", "kind_of_order_is_decided_in_this_method": false}, "notes_on_the_results": {"notes": ["These values may be far off, even in sign, since it is an insulator whose Fe has 4 of one spin's d orbitals, and none of the other's, over 80% full.", "Spin–orbit coupling is added to the collinear state by second variation. In r²SCAN the spin moments within atomic spheres are Fe 3.14, F2 0.11 μB. This calculation leaves out the U, so its moments and gap differ from the ground state's. Without spin–orbit coupling, and on a rough k-mesh, the gap is about 0.3 eV.", "The spins come out lying in the plane at right angles to c. Along c they cost 1.08 meV per magnetic atom more, so K = −1.00 MJ/m³.", "In meV per magnetic atom, the energy along a less that along c is made of −1.06 from spin–orbit coupling in second variation and −0.01 from the dipolar fields between the atoms (without a sample's shape). Half the change in each element's spin–orbit energy is Ba −0.02, Fe −1.25, F +0.19. That splits what two elements cause together equally between them, and would add up to the first part if second order were exact.", "Orbital moments are means over a site's atoms, projected on orthogonalised (Löwdin) atomic orbitals, in second variation, and positive where parallel to the atom's spin.", "As a magnet it has no easy axis, and so no magnetic hardness.", "The dipolar part is summed over the spin density of the run without spin–orbit coupling. It leaves out each atom's field on itself, taking an atom to be all the points that lie nearest to it. With touching spheres as the atoms, it would be −0.02 meV per magnetic atom, in place of −0.01.", "In its projected form, r²SCAN sees the spin density only along the direction that is being tested, so a tilt of the spins away from that direction has no exchange field.", "The finest k-mesh has 1,000 points, with a smearing of 0.05 eV. The directions are compared by their free energies at that smearing. The PAW data and the cutoff, of 627 eV, are the defaults of the DFT code.", "The anisotropy is for 0 K, and includes the dipolar energy. We haven't tested the orbital moments against measurements. The anisotropy belongs to the distorted crystal, and can be quite different in space group Fm-3m, with which the relaxation began.", "The remaining notes are on the crystal's structure and ground state.", "The crystal's relaxation began in space group Fm-3m with 8 atoms in the primitive cell, and didn't keep that symmetry.", "The crystal lies 95 meV per atom above another structure of this formula, one built by analogy with a form of BaNiF₆, in space group C2/m.", "The magnetic order is undecided, since the lowest states are too close to rank with confidence."]}, "run_times": {"this_property": ["r²SCAN single point (8 atoms, 5×5×5 k-mesh, spin-polarised): 14 s on 4 vCPUs (Intel Xeon).", "NumPy and SciPy, dipolar sum over the spin density: 6 s on 4 vCPUs (Intel Xeon).", "r²SCAN single point with force-theorem magnetic anisotropy, continued from the converged state (8 atoms, 5×5×5 k-mesh, 10×10×10 k-mesh for the non-self-consistent bands, spin-polarised): 96 s on 4 vCPUs (Intel Xeon).", "Together these used 7.7 vCPU-minutes."]}}